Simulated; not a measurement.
{"formula": "ZnAl2Se4", "space_group": "Fd-3m", "property": "lattice thermal conductivity", "of": {"temperature_K": 600}, "method": {"name": "the phonons' Boltzmann equation with three-phonon, four-phonon and isotope scattering, and wave-like tunnelling between branches, on forces from r²SCAN", "program": "The DFT code, phono3py 4.13 and FourPhonon 1.3, with our own scripts for the force constants", "known_error": "In our test of r²SCAN near 300 K on 7 crystals with such strongly damped phonons, it was typically a factor of 1.4 from the measured value, and mostly too low."}, "notes": ["The crystal is taken as perfectly ordered, and any mixing of its elements on one kind of site, as in a solid solution, would usually lower the conductivity, and greatly if their masses differ widely.", "The conductivity is a mean over directions, for the perfect lattice as it is at 0 K, whether or not that survives to this temperature.", "The force constants were fitted to the forces in 44 randomly displaced supercells, with Born charges found by perturbation theory with r²SCAN.", "The strongest bonds set the cubic forces' share, which says little of a loosely held atom.", "The carriers' medians are weighted by the heat that each mode carries, and that of the free path needn't be the product of the other two. These medians follow whichever modes still carry the heat, so more scattering can raise them.", "Branches are counted from the lowest at each wavevector.", "The phonons' mesh has 729 wavevectors, and a listed mode's share of the heat is that of all its equivalent wavevectors together. The modes nearest Γ also stand for the longer waves that the mesh misses, so their shares, and those of the lowest frequencies, depend on the mesh.", "Tunnelling between branches is in the conductivity, and is left out of the shares of the heat and of the medians.", "The grains' walls are taken to scatter every phonon.", "Wavevectors q are in the reciprocal axes of the conventional cell.", "The remaining notes are on the crystal's structure and ground state.", "A real form can lie above another if it is made at high pressure or temperature. DFT can also misrank two forms, as r²SCAN puts rutile above anatase, and hcp Co above bcc.", "The gap in r²SCAN is typically 20 to 30% too narrow, by our tests."], "caution": "Some of these results are doubtful; see the notes after them.", "structure": {"origin_choice": 2, "cell": {"a": 10.592}, "sites": [["Zn", "8a", 0.125, 0.125, 0.125], ["Al", "16d", 0.5, 0.5, 0.5], ["Se", "32e", 0.259, 0.259, 0.259]], "relaxed_in": "r²SCAN", "starting_structure": "a calculated one from the Materials Project"}, "values": {"conductivity_W_per_m_K": 4.0, "isotopically_pure_conductivity_W_per_m_K": 4.0, "conductivity_in_100_nm_grains_W_per_m_K": 2.7, "frequency_below_which_heat_is_carried_in_100_nm_grains_cm-1": {"50%": 62, "90%": 147}, "percent_of_heat_by_the_lowest_three_branches_in_100_nm_grains": 70, "lattice_thermal_diffusivity_mm2_per_s": 2.1, "isochoric_heat_capacity_MJ_per_m3_K": 1.91, "heat_carriers": {"median_free_path_nm": 35, "median_speed_km_per_s": 2.9, "median_lifetime_ps": 11, "percent_of_heat_capacity_that_carries_half_the_heat": 0.7}, "frequency_below_which_heat_is_carried_cm-1": {"50%": 51, "90%": 126}, "percent_of_heat_by_frequency_cm-1": {"0 to 20": 8, "20 to 40": 35, "40 to 60": 20, "60 to 80": 17, "80 to 100": 5, "100 to 120": 4, "120 to 140": 4, "140 to 160": 3, "over 160": 5}, "percent_of_heat_by_branch": {"1": 25, "2": 32, "3": 22, "4": 1, "5": 1, "6": 1, "7 to 42": 16}, "modes_that_carry_the_most_heat": [{"branch": 3, "at": "q = (1/9, 1/9, 1/9)", "equivalent_wavevectors": 8, "frequency_cm-1": 34, "speed_km_per_s": 5.5, "lifetime_ps": 27, "percent_of_heat": 6.3}, {"branch": 1, "at": "q = (2/9, 0, 0)", "equivalent_wavevectors": 6, "frequency_cm-1": 23, "speed_km_per_s": 3.2, "lifetime_ps": 93, "percent_of_heat": 5.4}, {"branch": 2, "at": "q = (2/9, 0, 0)", "equivalent_wavevectors": 6, "frequency_cm-1": 23, "speed_km_per_s": 3.2, "lifetime_ps": 93, "percent_of_heat": 5.4}, {"branch": 1, "at": "q = (1/9, 1/9, 1/9)", "equivalent_wavevectors": 8, "frequency_cm-1": 15, "speed_km_per_s": 2.5, "lifetime_ps": 77, "percent_of_heat": 3.8}, {"branch": 2, "at": "q = (1/9, 1/9, 1/9)", "equivalent_wavevectors": 8, "frequency_cm-1": 15, "speed_km_per_s": 2.5, "lifetime_ps": 77, "percent_of_heat": 3.8}, {"branch": 2, "at": "q = (1/3, 1/9, 1/9)", "equivalent_wavevectors": 24, "frequency_cm-1": 35, "speed_km_per_s": 2.9, "lifetime_ps": 26, "percent_of_heat": 3.7}, {"branch": 3, "at": "q = (1/3, 1/9, 1/9)", "equivalent_wavevectors": 24, "frequency_cm-1": 59, "speed_km_per_s": 5.0, "lifetime_ps": 9.1, "percent_of_heat": 3.6}, {"branch": 2, "at": "q = (2/9, 2/9, 0)", "equivalent_wavevectors": 12, "frequency_cm-1": 33, "speed_km_per_s": 3.3, "lifetime_ps": 36, "percent_of_heat": 3.6}], "heat_capacity_weighted_anharmonic_linewidth_percent_of_frequency": 4.3, "cubic_forces_at_classical_thermal_displacements_percent_of_harmonic": 24, "four_phonon_percent_of_heat_carrying_phonons_scattering": 10, "tunnelling_percent_of_conductivity": 11}, "ground_state": {"method": "r²SCAN", "program": "dft", "energy_above_hull_meV_per_atom": 42, "magnetic_order": "none"}, "notes_on_the_results": {"notes": ["The conductivity would be 10% higher without four-phonon scattering, and 1% lower in the relaxation-time approximation.", "Our own correction for the longest sound waves, which phono3py's mesh samples poorly, gives 12% of the conductivity.", "Tunnelling isn't calculated again for the mean values without four-phonon scattering, with one isotope of each element and in grains, but is held at 0.43 W/(m K).", "By the fitted force constants, the lowest optical mode at Γ is 93 cm⁻¹, with 49% of its kinetic energy on Se, 40% on Zn and 11% on Al; and the lowest mode of the waves that double the cell, at L, is 54 cm⁻¹, moving the atoms mostly across the wavevector, with 73% of its kinetic energy on Se, 15% on Al and 12% on Zn.", "At 600 K its phonons are strongly damped. Heat then also shifts their frequencies, which is left out, and can change the value by a third or more.", "A separate calculation of its harmonic spectrum, by frozen waves, found no imaginary mode at its own wavevectors.", "The remaining notes are on the crystal's structure and ground state.", "The crystal lies 42 meV per atom above another structure of this formula, a measured one (COD 1537366) in space group I-4."]}, "run_times": {"this_property": ["Drawing of randomly displaced supercells: 1 s on 4 vCPUs (Intel Xeon).", "r²SCAN single point, 48 runs: from 12 s (42 atoms, 9 k-points) to 49 s (70 atoms, 12 k-points) on 16 vCPUs (AMD EPYC), summing to 19 min.", "r²SCAN DFPT permittivity and Born charges with their ground state (14 atoms, 4×4×4 k-mesh, further k-points of its own for the field's response): 13 s on 16 vCPUs (AMD EPYC).", "phono3py and FourPhonon, phonon Boltzmann transport with three-phonon scattering and randomly sampled four-phonon processes, after a fit of force constants to given forces (14 atoms, 729 three-phonon q-points): 90 s on 16 vCPUs (AMD EPYC).", "Together these used 5.6 vCPU-hours."]}}